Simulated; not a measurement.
{"formula": "CaMn4Al8", "space_group": "I4/mmm", "property": "surface energy and work function", "of": {"face": "(1 0 1)", "terminations": ["Al, with Mn2Al2 at 0.74 Å beneath it as cut", "Al, with CaMn2Al2 at 1.20 Å beneath it as cut"]}, "method": {"name": "r²SCAN on a slab", "program": "dft", "known_error": "In our r²SCAN tests on four faces of Fe and Ni, work functions were 0.25 to 1.0 eV too low, and Fe's mean surface energy matched measurement; other magnets' are untested."}, "notes": ["The slab was started in the crystal's magnetic order, and no other was tried at the face.", "The surface stress is rough: in our test on one face of a metal, it went from 0.8 to 1.9 N/m with the mesh and the thickness.", "The moments are sizes, for each element's outermost atoms, however deep those lie. Each is within a sphere whose radius is about 0.4 of its atom's shortest bond, so a change in that bond at the face changes the value by that alone.", "The cut breaks 19.5 Al–Al (2.75 to 3.27 Å), 17.4 Mn–Al (2.59 to 2.73 Å), 10.9 Ca–Al (3.06 to 3.33 Å), 4.3 Ca–Mn (3.40 to 3.44 Å) and 4.3 Mn–Mn (2.56 to 2.64 Å) bonds per nm², for the two new faces together.", "The slab's two sides differ, so its energy and stress are their means, and any pair of numbers is in the order of the terminations.", "The slab is bare and stoichiometric. A learned potential (PET-OMat) chose its cut and starting positions, from which r²SCAN relaxed it, with its middle held. A reconstruction may have been missed, and no other thickness was tried.", "The remaining notes are on the crystal's structure and ground state.", "r²SCAN can give a metal moments that are too large, or that the real one lacks, and can choose the wrong order."], "caution": "The crystal's structure or ground state is in some doubt; see the notes after the results.", "values": {"mean_surface_energy_J_per_m2": 1.47, "work_function_eV": [4.23, 3.99], "mean_tensile_surface_stress_averaged_over_directions_N_per_m": 0.0, "outer_atoms_move_out_from_slab_middle_A": [{"Al": -0.35}, {"Al": -0.04}], "moment_within_spheres_of_topmost_atoms_μB": [{"Mn": 3.67}, {"Mn": 3.66}], "their_moment_within_spheres_in_the_crystal_μB": [{"Mn": 3.09}, {"Mn": 2.95}]}, "structure": {"cell": {"a": 8.93, "c": 5.205}, "sites": [["Ca", "2a", 0, 0, 0], ["Mn", "8f", 0.25, 0.25, 0.25], ["Al", "8i", 0.3432, 0, 0], ["Al", "8j", 0.2719, 0.5, 0]], "relaxed_in": "r²SCAN", "starting_structure": "a calculated one from the Materials Project", "slab": {"atoms": 52, "thickness_A": 18.0, "surface_cell": {"a": 6.82, "b": 6.82, "gamma": 98.2}}}, "ground_state": {"method": "r²SCAN", "program": "dft", "energy_above_hull_meV_per_atom": 16, "magnetic_order": "antiferromagnetic"}, "notes_on_the_results": {"notes": ["Another cut of this face gives 1.47 J/m², as the mean of its two sides.", "The remaining notes are on the crystal's structure and ground state.", "A non-collinear magnetic order, of which none was calculated, is likely to be lower.", "In its magnetic order, a distortion strains the crystal by up to 0.3% and shifts atoms by up to 0.05 Å, which is averaged out in the structure that is given."]}, "run_times": {"this_property": ["The learned potential PET-OMat, first guess at the structure, which DFT may not use (26 atoms): 14 s on 4 vCPUs (AMD EPYC).", "The learned potential PET-OMat, screening and relaxations of candidate slabs, 4 runs: from 33 s (at most 96 atoms, 1 face) to 3.6 min (at most 193 atoms, 5 faces) on 16 vCPUs (AMD EPYC), summing to 7.0 min.", "r²SCAN relaxation in a fixed cell, 6 runs (spin-polarised, cell with vacuum): from 2.1 min (52 atoms, 24 k-points, 5 steps) to 5.8 min (52 atoms, 36 k-points, 6 steps) on 16 vCPUs (AMD EPYC), summing to 20 min.", "r²SCAN single point, 9 runs (spin-polarised): from 2.3 min (26 atoms, 8×8×8 k-mesh) to 5.8 min (52 atoms, 64 k-points, cell with vacuum) on 16 vCPUs (AMD EPYC), summing to 32 min.", "Together these used 16 vCPU-hours.", "These runs were for 6 cuts of its faces together."]}}